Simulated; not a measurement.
{"formula": "K2TlNpO5", "space_group": "Immm", "property": "effective masses", "method": {"name": "r²SCAN without spin–orbit coupling or phonons, as the bare bands' conductivity masses, averaged over each edge's carriers at 300 K", "program": "The DFT code and BoltzTraP2 26.3.1"}, "notes": ["A carrier's mass is the harmonic mean over directions.", "The distance to the next band is the least at one k-point, among the states within 0.1 eV of the edge.", "A density-of-states mass gives the effective density of states at 300 K, and can lie under the conductivity mass where a band isn't parabolic.", "Values are capped at 50 mₑ. A heavier mass is only rough, and the interpolation's noise can make it far too light.", "In reality an actinide's 5f bands are much changed by spin–orbit coupling and by correlation, which are left out, so the figures for any edge that is made of them are only a rough guide.", "Coordinates of k are in the reciprocal axes of the conventional cell.", "The remaining notes are on the crystal's structure and ground state.", "Where empty 5f levels set the gap, that in r²SCAN can be far narrower than a hybrid functional's, and we haven't tested it against measurement.", "With spin–orbit coupling a gap in r²SCAN is usually too narrow, so it needn't be nearer the real one than the gap without."], "caution": "Some of these results are doubtful; see the notes after them.", "structure": {"cell": {"a": 4.325, "b": 6.255, "c": 12.278}, "sites": [["K", "4i", 0, 0, 0.2744], ["Tl", "2b", 0, 0.5, 0.5], ["Np", "2d", 0.5, 0, 0.5], ["O", "2c", 0.5, 0.5, 0], ["O", "8l", 0, 0.2835, 0.1138]], "relaxed_in": "r²SCAN", "starting_structure": "a calculated one from the Alexandria database"}, "values": {"electron_mass_mₑ": 26, "electron_masses_by_direction_mₑ": {"along b": 11, "along a": 41, "along c": "over 50"}, "electron_density_of_states_mass_mₑ": 20, "effective_density_of_conduction_states_at_300_K_per_cm3": 2.2e+21, "conduction_bottom_at": "zone-boundary point k = (0.5, 0.5, 0)", "distance_to_the_next_conduction_band_eV": 0.55, "hole_mass_mₑ": 1.4, "hole_masses_by_direction_mₑ": {"along b": 0.71, "along a": 1.4, "along c": "over 50"}, "hole_density_of_states_mass_mₑ": 3.1, "effective_density_of_valence_states_at_300_K_per_cm3": 1.4e+20, "valence_top_at": "zone-boundary point k = (0, 0.5, 0.5)", "distance_to_the_next_valence_band_eV": 0.05}, "ground_state": {"method": "r²SCAN", "program": "dft", "energy_above_hull_meV_per_atom": 98, "magnetic_order": "none"}, "notes_on_the_results": {"notes": ["Electrons, whose edge lies at the zone-boundary point k = (0.5, 0.5, 0): 11.2 mₑ along b, 41.1 along a and 9500 along c, with a harmonic mean of 26.4. Their density-of-states mass, with all bands and valleys, is 19.8 mₑ. At the edge's own wavevector, the next band lies 0.55 eV higher. Among the states within 0.1 eV of the edge, that vertical distance is no smaller.", "Holes, whose edge lies at the zone-boundary point k = (0, 0.5, 0.5): 0.71 mₑ along b, 1.38 along a and 55 along c, with a harmonic mean of 1.40. Their density-of-states mass, with all bands and valleys, is 3.11 mₑ. At the edge's own wavevector, the next band lies 0.17 eV lower. Among the states within 0.1 eV of the edge, that vertical distance falls to about 0.05 eV.", "The gap of these bands, 1.17 eV, is well under HSE06's with spin–orbit coupling, 2.28, so their edges may be other states than the real ones, or have other shapes."], "on_the_method": {"known_error": "We have no test on bands as narrow as its electrons', whose masses depend strongly on the functional, and whose real carriers often hop as small polarons."}}, "run_times": {"this_property": ["r²SCAN single point with band energies, 2 runs (9 atoms, 72 k-points): 13 s (bands at 1 k-point) and 21 s (bands at 65 k-points) on 4 vCPUs (Intel Xeon).", "r²SCAN single point with band energies, 4 runs (9 atoms, 72 k-points): from 8 s (bands at 174 k-points) to 12 s (bands at 320 k-points) on 16 vCPUs (Intel Xeon), summing to 42 s.", "BoltzTraP2, band interpolation and Boltzmann transport (9 atoms, 4 bands, 421 irreducible k-points): 6 s on 4 vCPUs (AMD EPYC).", "Together these used 14 vCPU-minutes."]}}